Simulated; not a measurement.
{"formula": "Sb4S3", "space_group": "R-3m", "property": "surface energy and work function", "of": {"face": "(0 0 0 1)", "termination": "Sb, with Sb at 1.63 Å and S at 4.32 Å beneath it as cut"}, "method": {"name": "r²SCAN+rVV10 on a slab", "program": "dft", "known_error": "In our r²SCAN tests, work functions were 0.2 eV too low on average and up to 0.7 (37 faces of 16 crystals), and five elements' mean surface energies within 21% of measurement; compounds' are untested."}, "notes": ["The surface stress is rough: in our test on one face of a metal, it went from 0.8 to 1.9 N/m with the mesh and the thickness.", "Layers, chains or molecules can stay where the learned potential left them, with forces under the limit, so the outer atoms' moves are unsure.", "The cut breaks no bond between nearest neighbours.", "The slab is bare and stoichiometric. A learned potential (PET-OMat) chose its cut and starting positions, from which r²SCAN+rVV10 relaxed it. A reconstruction may have been missed, and no other thickness was tried.", "The values leave out spin–orbit coupling."], "caution": "The crystal's structure or ground state is in some doubt; see the notes after the results.", "structure": {"cell": {"a": 4.022, "c": 79.321}, "sites": [["Sb", "6c", 0, 0, 0.0342], ["Sb", "6c", 0, 0, 0.1834], ["Sb", "6c", 0, 0, 0.2554], ["Sb", "6c", 0, 0, 0.4627], ["S", "6c", 0, 0, 0.0954], ["S", "6c", 0, 0, 0.3161], ["S", "6c", 0, 0, 0.3898]], "relaxed_in": "r²SCAN+rVV10", "starting_structure": "a guess, made by putting other elements into another crystal's structure, and relaxing or resizing it with learned potentials", "slab": {"atoms": 14, "thickness_A": 26.4, "surface_cell": {"a": 4.02, "b": 4.02, "gamma": 120.0}}}, "values": {"surface_energy_J_per_m2": 0.21, "cleavage_energy_meV_per_A2": 26.7, "work_function_eV": 4.9, "tensile_surface_stress_averaged_over_directions_N_per_m": 1.5, "outer_atoms_move_out_from_slab_middle_A": {"Sb": 0.13}}, "ground_state": {"method": "r²SCAN+rVV10", "program": "dft", "energy_above_hull_meV_per_atom": 77, "magnetic_order": "none"}, "notes_on_the_results": {"notes": ["Another cut of this face gives 0.15 J/m².", "The remaining notes are on the crystal's structure and ground state.", "Learned potentials relaxed some other structures of this formula and put them higher, and DFT didn't calculate them, so one may still be lower."]}, "run_times": {"this_property": ["The learned potential PET-OMat, first guess at the structure, which DFT may not use (14 atoms): 11 s on 4 vCPUs (AMD EPYC).", "The learned potential PET-OMat, screening and relaxations of candidate slabs, 2 runs: 3.2 min (at most 179 atoms, 1 face) and 4.8 min (at most 112 atoms, 14 faces) on 16 vCPUs.", "r²SCAN+rVV10 relaxation in a fixed cell, 2 runs (14 atoms, 81 k-points, cell with vacuum): 9 s (2 steps) and 11 s (5 steps) on 16 vCPUs (AMD EPYC).", "r²SCAN+rVV10 single point, 3 runs (14 atoms): from 9 s (196 k-points, cell with vacuum) to 23 s (588 k-points) on 16 vCPUs (AMD EPYC), summing to 42 s.", "Together these used 2.4 vCPU-hours.", "These runs were for 2 cuts of its faces together."]}}